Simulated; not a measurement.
{"formula": "BaAu9Bi2", "space_group": "R-3m", "property": "optical response and colour of a metal", "method": {"name": "r²SCAN", "program": "dft", "known_error": "In our tests on 21 metals, its reflectance near 633 nm missed the measured one by 4 percentage points in the median, but by 19 to 28 in copper, TiN and AuAl₂, and in an earlier test by 38 in VN."}, "notes": ["The spectrum is that of independent particles, without local fields or spin–orbit coupling. The free electrons' damping isn't calculated, but taken as 0.1 eV. The transitions between bands are smeared by 0.1 eV, and their lifetimes, which would smooth peaks and dips, are left out.", "A reflectance is a flat surface's at normal incidence, and the colour is that of its mirror reflection in daylight. They and ε are means over polarisations. The film is free-standing and has that mean ε, and the sunlight is AM1.5G. The sphere is far smaller than the wavelength, and a value for a range is a mean over photon energy. The dip is the lowest clear local minimum from 390 to 750 nm, and its place is only rough.", "r²SCAN puts the filled d bands of Au too high, so any transitions from them begin too low, in a true metal by some tenths of an eV.", "The lowest plasmon is taken as the first energy at which ε₁ rises through zero with an ε₂ under 2, or under 5 if that zero is sharp. The strongest peak of energy loss can lie far higher. Over 8 eV ε₁ often grazes zero, so the plasmon can be many eV wide, and another zero could have counted. Its energy hasn't been tested against measurement."], "structure": {"cell": {"a": 5.725, "c": 27.717}, "sites": [["Ba", "3a", 0, 0, 0], ["Au", "3b", 0, 0, 0.5], ["Au", "6c", 0, 0, 0.3335], ["Au", "18h", 0.1652, 0.8348, 0.2497], ["Bi", "6c", 0, 0, 0.1496]], "relaxed_in": "r²SCAN", "starting_structure": "a calculated one from the Alexandria database"}, "values": {"unscreened_plasma_energy_of_free_electrons_eV": 3.39, "least_unscreened_plasma_energy_over_polarisations_eV": 3.14, "polarisation_of_plasmon_and_onset": "across c", "lowest_plasmon_eV": 10.72, "interband_onset_eV": null, "reflectance_percent": {"450 nm": 52, "550 nm": 56, "633 nm": 54, "650 nm": 55}, "permittivity_at_633_nm": {"ε1": 1.3, "ε2": 21}, "dip_in_reflectance": {"wavelength_nm": 460, "reflectance_percent": 51}, "interband_ε2": {"0.5 eV": 64, "0.75 eV": 50, "1 eV": 37, "1.25 eV": 29, "1.5 eV": 23, "2 eV": 21, "3 eV": 16, "5 eV": 5.9}, "colour_CIELAB": {"L*": 79, "a*": -2, "b*": 3, "C*": 4}, "sunlight_absorbed_by_an_opaque_piece_percent": 42, "daylight_through_a_10_nm_film_percent": 21, "width_of_hyperbolic_range_eV": 0.0, "absorption_of_a_small_sphere_in_water_um2_per_um3": {"400 to 700 nm": 14, "700 to 1350 nm": 5.1}, "mean_interband_ε2_from_800_to_2500_nm": 39}, "ground_state": {"method": "r²SCAN", "program": "dft", "energy_above_hull_meV_per_atom": 11, "magnetic_order": "none"}, "notes_on_the_results": {"notes": ["The free electrons' plasma energy is 3.39 eV (3.5 across c and 3.1 along c). The plasmon is given for light polarised across c, where the crystal conducts best. That polarisation's ε₁ first rises through zero at 0.99 eV, but with an ε₂ of 29 that is too damped to count as a plasmon. The lowest zero that is sharp, or has little loss, is the plasmon at 10.72 eV.", "Up to 8 eV, the mean ε₂ of the transitions between bands has a local peak of 65 at 0.5 eV. For light polarised across c, the ε₂ of the transitions between bands is already over 1 at 0.3 eV, the lowest energy that is looked at, so no onset is given. A clear window, in which it stays under 1 just above the plasmon, is looked for only where the plasmon lies under 5 eV.", "At 633 nm, by axis, ε is 5.5 + 21i across c and −7.1 + 21i along c. Depending on the polarisation, it reflects 51% across c and 62% along c, a contrast of 11 points.", "The absorption of a small sphere of it in water has no strong, clear peak between 0.5 and 5 eV, but rises to 85 μm² per μm³ by 5 eV. The sphere's plasmon needs ε₁ near −3.5 and a small ε₂.", "From 1.62 eV to 2.33 eV, ε₁ is negative for one polarisation and positive for another, and that is the widest of several such stretches. But to count as hyperbolic it has to be larger in size than ε₂ in both, and no such range is 0.05 eV wide. Within that stretch it comes nearest at 2.00 eV, where ε is 5.8 + 21i across c and −6.5 + 20i along c."]}, "run_times": {"this_property": ["r²SCAN single point with independent-particle optics (12 atoms, 256 k-points, 187 bands, k·p interpolation between the k-points): 2.3 min on 4 vCPUs (AMD EPYC)."]}}